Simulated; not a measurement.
{"film": "amorphous In–Ga–Zn oxide (In:Ga:Zn = 2:3:1)", "defect": "one H in an oxygen vacancy", "method": "Plane-wave PAW DFT in VASP 6.6.1, with the potentials In_d, Ga_d_GW, Zn, O and H, at 450 eV, in a periodic amorphous cell of about 72 metal atoms, made self-consistent at the one k-point (¼, ¼, ¼). Each run begins with a rough one in PBEsol, which in a charged cell gives a BRMIX warning, as it starts from neutral atoms. Every run is a single point at a structure that r²SCAN relaxed in our DFT code, in a cell that a learned potential had quenched. A defect's structure is a minimum from a search about one site. It needn't be the lowest there, nor its charge the stable one. The cell has one defect for about 100 O, and a uniform background cancels any charge. Its O are matched to the perfect film's by the least movement, which also names any vacant site, and a distance from the defect is from the nearest of that site and its H. r²SCAN and LAK are meta-GGAs, and HSE06 is a screened hybrid. A quadrupole coupling, as NMR sees it, is C_Q = eQV_zz/h, where V_zz is the largest principal value in size of the electric field gradient at the nucleus, with the atoms at rest and no spin. η is that tensor's asymmetry, from 0 to 1, and near 1 the sign of C_Q means little. Q is 2.85783 for ²H, −25.58 for ¹⁷O, 772 for ¹¹⁵In, 107 for ⁷¹Ga and 122 for ⁶⁷Zn, in mb (Pyykkö, Mol. Phys. 116, 1328, 2018), the last good to 8%. The cores are frozen, so their polarisation is left out. The atoms described are any H, any hydroxyl's O, the nearest metal to any H on metal and, where electrons are trapped, the nearby metal or pair of metals whose spheres gain most s electrons in r²SCAN. Beside an H, those must also match the metals that hold the electrons in our DFT code. If that leaves no O or no metal, the most changed one is added, which is that within 4 Å whose 1s level the defect moves most, up or down. In, Ga and Zn count as bonded to O within 2.65, 2.35 and 2.5 Å, and to H within 2.45, 2.2 and 2.25, and H to O within 1.3.", "film's_making": "The film is modelled by 8 cubic, periodic and stoichiometric cells of 174 atoms, with no surface and no hydrogen of their own. A learned potential cooled each from a melt, at 10 K/ps from 1,900 to 700 K, at no pressure. r²SCAN relaxed the cells to zero pressure, though a cube keeps a shear stress of about 1 GPa, and aged them: it put a vacancy (neutral, and +2) or a proton at each O, or a hydride beside each metal atom, relaxed, undid that and relaxed again, and kept any form that was over 0.04 eV lower with no O–O or metal–metal bond. A wider search can still find lower ones. A sputtered or ALD film isn't made so, and its structure may differ.", "known_errors": "Against PySCF's r²SCAN with all electrons in 11 small molecules, the gradients at In, Ga and Zn were on average 10 to 12% too small with the usual potentials, and 2 to 4% with semicore ones, which free the next s and p shells. With either they were about 4% too small at O, and 3% too large at H. In four cells of amorphous InGaZnO₄, semicore potentials raised In's by 10%, Ga's by 9% and Zn's by 4%. No value here is corrected for that. In five defects' cells with the usual potentials, a cutoff of 600 eV or four k-points moved an element's in r²SCAN by under 1% on average. No larger cell was tried, and no second code has repeated a film.", "lab_check": "Against seven measured couplings of Zn, Ga and O in crystalline oxides and hydroxides, r²SCAN's median miss was 20%, which misses our bar of 15%, LAK's 20% and HSE06's 18%. r²SCAN's were 20 to 26% too small at three Ga, 43% at the one Zn, and up to 17% too large at three O. With semicore potentials, which we tried afterwards, its median miss was 18%. We found none at In or H, or in a film.", "series": "Quadrupole couplings: single H atoms in oxygen vacancies in amorphous In–Ga–Zn oxide (In:Ga:Zn = 2:3:1)", "cell": {"name": "cell 7, site 124", "atoms_with_no_defect": "In24 Ga36 Zn12 O102", "side_Å": 12.98, "film's_density_g/cm³": 5.81}, "charge": "−1", "hydrogen_is": "H on metal", "metals_about_the_vacant_site_in_the_perfect_film": "InGa2", "atoms_within_4_Å_of_the_defect_or_described_below,_by_their_numbers_in_this_cell,_xyz_in_Å": "the vacant site: 0.84 0.52 0.47; H 173: 0.00 0.00 0.00; Ga 31: 0.70 -1.09 -0.84; Ga 27: 0.57 2.19 0.78; In 19: 1.56 0.17 2.13; O 131: 0.94 -0.04 -2.38; O 168: -2.33 -0.89 0.70; O 86: -0.47 -2.50 -0.75; O 83: -1.30 2.24 0.72; O 145: 1.09 2.80 -0.95; O 126: 2.43 -1.67 -0.43; Ga 53: -2.19 -1.71 -0.88; O 172: 0.49 -1.72 2.35; Zn 63: -2.74 0.96 0.77; Ga 47: 1.77 1.64 -2.21; O 148: 0.30 0.77 3.76; O 161: 3.44 1.09 -1.63; O 144: 0.91 3.78 1.74; Ga 24: 3.83 -0.60 -1.05; O 136: 3.55 1.69 2.53; In 9: -0.26 -3.41 1.27; O 92: -3.04 -0.67 -2.17; O 111: 3.05 -0.85 3.26", "about_this_form": ["This form is a minimum in r²SCAN, but not in HSE06. Relaxing it in HSE06 in our DFT code led to another structure, with a move of 1.0 Å and a formation energy about 0.1 eV lower. All values here, HSE06's included, are at r²SCAN's structure.", "Its H is bonded as at charge +1, and metals nearby trap the two further electrons. Except in Ga-rich films with no In, such forms nearly always lie over their site's form at +1 in HSE06, even with the Fermi level at the conduction edge.", "The film doesn't go back once this defect is undone, so its changes include a lasting rearrangement."], "nuclei": [{"nucleus": "²H of atom 173", "is": "an H on metal", "neighbours_(and_how_many_O_each_metal_has)": "Ga at 1.54 Å (3 O); nearest O at 2.56 and 2.59 Å", "C_Q_MHz": {"r²SCAN": 0.083, "LAK": 0.086, "HSE06": 0.083}, "η": {"r²SCAN": 0.03, "LAK": 0.02, "HSE06": 0.03}}, {"nucleus": "¹⁷O of atom 136", "is": "the most changed O within 4 Å", "neighbours_(and_how_many_O_each_metal_has)": "In at 2.07 Å (5 O), In at 2.13 Å (6 O), In at 2.15 Å (6 O), In at 2.54 Å (4 O)", "from_the_defect_Å": 3.6, "in_the_perfect_film": "In at 2.11 Å (5 O), In at 2.22 Å (6 O), In at 2.28 Å (6 O), In at 2.33 Å (5 O)", "moved_from_there_Å": 0.36, "in_the_perfect_film_in_r²SCAN": {"C_Q_MHz": -1.65, "η": 0.64}, "C_Q_MHz": {"r²SCAN": 2.23, "LAK": 2.11, "HSE06": 2.44}, "η": {"r²SCAN": 0.24, "LAK": 0.3, "HSE06": 0.17}}, {"nucleus": "⁷¹Ga of atom 31", "is": "the nearest metal to an H on metal", "neighbours": "O at 1.84, 1.88 and 1.88 Å; H at 1.54 Å; nearest metal Ga at 2.96 Å", "from_the_defect_Å": 1.54, "in_the_perfect_film": "O at 1.85, 1.86, 1.87, 2.06 and 2.09 Å; nearest metal Ga at 2.76 Å", "moved_from_there_Å": 0.3, "in_the_perfect_film_in_r²SCAN": {"C_Q_MHz": -22.0, "η": 0.54}, "C_Q_MHz": {"r²SCAN": 24.5, "LAK": 24.5, "HSE06": 25.0}, "η": {"r²SCAN": 0.69, "LAK": 0.71, "HSE06": 0.7}}, {"nucleus": "¹¹⁵In of atom 19", "is": "a metal with a share of the trapped electrons", "neighbours": "O at 2.13, 2.13, 2.18 and 2.54 Å; nearest metal Ga at 2.62 Å", "from_the_defect_Å": 1.84, "in_the_perfect_film": "O at 2.07, 2.07, 2.09, 2.11 and 2.33 Å; nearest metal Ga at 3.26 Å", "moved_from_there_Å": 0.37, "s_electrons_gained_in_r²SCAN": 0.15, "in_the_perfect_film_in_r²SCAN": {"C_Q_MHz": 206, "η": 0.97}, "C_Q_MHz": {"r²SCAN": -363, "LAK": -374, "HSE06": -388}, "η": {"r²SCAN": 0.34, "LAK": 0.33, "HSE06": 0.33}}, {"nucleus": "⁷¹Ga of atom 27", "is": "a metal with a share of the trapped electrons", "neighbours": "O at 1.87, 1.89 and 1.91 Å; nearest metal In at 2.62 Å", "from_the_defect_Å": 1.72, "in_the_perfect_film": "O at 1.83, 1.84, 1.84 and 1.86 Å; nearest metal Ga at 3.02 Å", "moved_from_there_Å": 0.44, "s_electrons_gained_in_r²SCAN": 0.09, "in_the_perfect_film_in_r²SCAN": {"C_Q_MHz": 11.8, "η": 0.24}, "C_Q_MHz": {"r²SCAN": -13.5, "LAK": -15.5, "HSE06": -14.1}, "η": {"r²SCAN": 0.15, "LAK": 0.13, "HSE06": 0.17}}], "other_atoms_within_4_Å": {"columns": "the atom (and its neighbours), its distance from the defect in Å, C_Q in MHz in the perfect film in r²SCAN, the same here in r²SCAN, LAK and HSE06, and η here in r²SCAN", "rows": ["O 131 (Ga3) 2.56 4.89 4.82 4.47 5.03 0.36", "O 168 (GaZn2) 2.59 4.21 4.24 3.98 4.43 0.79", "O 86 (InGa2) 2.65 4.58 4.96 4.76 5.11 0.27", "O 83 (Ga2Zn) 2.69 4.85 5.06 4.62 5.29 0.38", "O 145 (InGa2Zn) 2.71 -3.02 2.93 2.73 3.06 0.82", "O 126 (Ga3) 2.86 4.20 5.35 5.01 5.55 0.21", "Ga 53 (4 O) 2.91 20.6 19.5 19.5 20.1 0.35", "O 172 (In2Ga) 2.94 4.82 5.63 5.19 5.91 0.32", "Zn 63 (4 O) 3.00 24.3 23.4 23.8 23.8 0.56", "Ga 47 (4 O, was 5 O) 3.05 18.3 12.3 12.4 12.6 0.48", "O 148 (InGaZn) 3.34 5.27 4.74 4.48 4.90 0.72", "O 161 (InGa2) 3.39 -2.87 5.03 4.68 5.26 0.36", "O 144 (In2Ga) 3.50 5.03 4.04 3.73 4.27 0.24", "Ga 24 (4 O) 3.54 18.9 -14.0 -14.0 -14.5 0.57", "In 9 (6 O) 3.65 157 206 204 214 0.21", "O 92 (In2Ga2, was InGa2) 3.79 5.23 4.80 4.60 4.94 0.23", "O 111 (In2Ga) 3.81 3.97 4.90 4.52 5.18 0.27"]}, "run_times": ["r²SCAN ground state, with core levels and field gradients, in VASP, 2 runs (174 atoms): 712 to 748 s each on 16 vCPUs (AMD EPYC, Intel Xeon).", "LAK ground state, with core levels and field gradients, in VASP (174 atoms): 971 s on 16 vCPUs (AMD EPYC).", "HSE06 ground state, with core levels and field gradients, in VASP (174 atoms): 3,437 s on 16 vCPUs (Intel Xeon)."]}